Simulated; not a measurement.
{"formula": "NaBr", "space_group": "Fm-3m", "property": "the optical frequencies, with the atoms that move in each", "method": {"name": "lattice dynamics at Γ, starting from the crystal as relaxed in RPBE", "program": "our DFT code", "run_in": "RPBE", "as_run": ["Our DFT code calculated the vibrations at Γ by perturbation theory in RPBE, for the relaxed crystal."], "in_general": "The harmonic frequencies at the zone centre of the primitive cell are calculated in the ground state's own method and magnetic order, for a metal or an insulator. They leave out the longitudinal shift, anharmonicity and the rest of the zone, so they can't show that a crystal is stable. Against 15 or more crystals' measurements, r²SCAN's and HSE06's highest frequency was typically 2 or 3% off, more if soft. Our DFT code gives the force constants, or VASP the forces on displaced atoms, from which our own scripts take them. The scripts impose the crystal's symmetry and the acoustic sum rule, and find the modes."}, "notes": ["Our DFT code calculated the vibrations at Γ by perturbation theory in RPBE, for the relaxed crystal."], "values": {"lowest_optical_vibration_at_Γ_in_cm⁻¹": 104, "highest_vibration_at_Γ_without_the_longitudinal_shift_in_cm⁻¹": 104}, "structure": {"cell": {"a": 6.192}, "sites": [["Na", "4a", 0, 0, 0], ["Br", "4b", 0.5, 0.5, 0.5]], "relaxed_in": "RPBE", "starting_structure": "a measured one from the Crystallography Open Database"}, "notes_on_the_results": {"notes": ["Optical vibrations at Γ in cm⁻¹: 104 (×3). Its kinetic energy is 78% Na and 22% Br. In a polar crystal these are the transverse frequencies.", "Each element's frequency in cm⁻¹, if one of its atoms moved in every primitive cell, all in step, with the other atoms held, as a root mean square over sites and directions: Na 91 and Br 49. The root mean square of all the frequencies at Γ, with the three acoustic ones as zero, is 73 cm⁻¹."]}, "run_times": {"this_calculation": ["Our DFT code, RPBE DFPT Γ-point phonons with their ground state (2 atoms, 6×6×6 k-mesh): 3 s on 4 vCPUs (Intel Xeon)."]}}